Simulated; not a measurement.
{"formula": "Sr2PaVS6", "space_group": "P2_1/c", "property": "refractive index and optical absorption", "method": {"name": "r²SCAN by independent particles, moved to HSE06's gap, without excitons, local fields, phonons or spin–orbit coupling", "program": "dft", "known_error": "We have no test on magnets, and in our tests on 54 other crystals with direct gaps over 1.2 eV, it missed the refractive index measured below the gap by 3% on average."}, "notes": ["HSE06 can open a false gap in a magnetic chalcogenide, pnictide or intermetallic compound of V, Cr, Fe, Co or Ni that is really a metal, or make a real gap far too wide: in one of our tests three times the measured one.", "The onsets share the error of HSE06's gap. In our tests on 44 magnetic insulators of 3d metals, HSE06 missed the measured gap, mostly an edge of absorption, by 0.7 eV on average, and was usually too wide.", "Coordinates of k are in the reciprocal axes of the conventional cell.", "The remaining notes are on the crystal's structure and ground state.", "Few compounds of Pa have been made, so a missing competing phase is likelier than usual.", "r²SCAN can choose the wrong magnetic order, or give one to a crystal that really has none."], "caution": "Some of these results are doubtful; see the notes after them.", "structure": {"cell": {"a": 6.775, "b": 7.142, "c": 11.822, "beta": 124.23}, "sites": [["Sr", "4e", 0.2754, 0.0732, 0.7529], ["Pa", "2a", 0, 0, 0], ["V", "2d", 0.5, 0, 0.5], ["S", "4e", 0.1704, 0.0182, 0.2607], ["S", "4e", 0.2528, 0.6907, 0.0464], ["S", "4e", 0.3572, 0.207, 0.0478]], "relaxed_in": "r²SCAN", "starting_structure": "a calculated one from the Alexandria database"}, "values": {"refractive_index_at_long_wavelengths": 2.63, "electronic_permittivity": 6.89, "refractive_index_at_589_nm": 2.61, "refractive_index_at_589_nm_by_polarisation": {"at 4° from c": 2.44, "nearly perpendicular to the bc plane": 2.68, "along b": 2.72}, "birefringence_at_long_wavelengths": 0.092, "birefringence_at_589_nm": 0.284, "abbe_number": null, "onset_of_direct_absorption_at_1_per_μm_eV": 1.87, "onset_above_band_gap_eV": 0.07, "onset_of_direct_absorption_at_10_per_μm_eV": 1.91, "direct_absorption_at_589_nm_per_μm": 18, "efficiency_of_an_ideal_solar_cell_0.5_μm_thick_by_direct_absorption_percent": 21.4}, "ground_state": {"method": "r²SCAN", "program": "dft", "energy_above_hull_meV_per_atom": 3, "magnetic_order": "ferromagnetic"}, "notes_on_the_results": {"notes": ["Every transition is moved up by 1.28 eV, which makes the least direct gap 1.87 eV, as in HSE06. The band gap in HSE06 is 1.81 eV, and without phonons nothing is absorbed between the two.", "The transition across r²SCAN's least direct gap, at a point near k = (0.28, 0.3, −0.61), is weak: its Kane energy 2|p|²/m is 0.01 eV, as a mean over polarisations. The first transition at that point whose mean Kane energy is 1 eV or more lies 2.32 eV higher. But absorption is strong just above that gap, so the transition across the least direct gap doesn't describe the edge.", "Up to 9 eV, the mean ε₂, smoothed by 0.1 eV, has peaks of 4.5 at 2.0 eV, 7.6 at 4.2 eV, 6.9 at 6.2 eV and 5.3 at 8.1 eV.", "Light of 589 nm lies above the direct gap, so the index there is the real part of a complex one, which we haven't tested and which can change fast with the wavelength. The mean index doesn't rise from 656 nm to 486, where it is 3.60 and 2.87, so it has no Abbe number.", "Sunlight (AM1.5G) offers 19.5 mA/cm² above the band gap of 1.81 eV, of which a film 500 nm thick on a mirror, with no reflection at its front, absorbs 15.5 by direct transitions. With only the radiative loss of a perfect absorber with that gap, a film's efficiency would be 21.4%. That is as uncertain as the absorption near the edge.", "The shift exceeds the gap that it corrects, so the strength of the absorption near the edge is uncertain. Where that absorption is strong, the index is uncertain too, even at long wavelengths. In a magnet one shift for all transitions is crude, and those within an ion's own shell, which colour many such crystals, are missing. If p, d or f levels of Pa form a band edge, spin–orbit coupling mixes them, which can brighten a weak or forbidden transition, though not one that parity forbids. r²SCAN misplaces the f levels of Pa, so the transitions from or to them are unreliable.", "The remaining notes are on the crystal's structure and ground state.", "Without a U, the gap in r²SCAN of a compound with moments on an open d shell can be several times too narrow."]}, "run_times": {"this_property": ["HSE06 single point with band energies (20 atoms, 18 k-points, bands at 9 k-points, spin-polarised): 16 min on 16 vCPUs (Intel Xeon).", "r²SCAN single point with independent-particle optics, 2 runs (20 atoms, 128 k-points, spin-polarised): 2.5 min (1 k-point for the optics, 84 empty bands) and 44 min (142 empty bands, k·p interpolation between the k-points) on 16 vCPUs (Intel Xeon).", "Together these used 17 vCPU-hours."]}}